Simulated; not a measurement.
{"formula": "Sr6CaMn4O13", "space_group": "P2_1", "property": "electric field gradients and quadrupole couplings", "method": {"name": "r²SCAN+U (U = 1.7 eV on Mn)", "program": "dft", "known_error": "In our tests on 74 crystals, none a known magnet or with a U, 83 quadrupole couplings lay typically 10% from the measured ones, but small ones can be far off, and in four salts with nearly degenerate d orbitals Fe's Mössbauer splittings were mostly 1.6 to 3 times too large."}, "notes": ["The gradients are for atoms at rest. Vzz is the tensor's principal value of largest size. A coupling is the size of eQVzz/h, for the isotope's tabulated quadrupole moment Q (Stone, IAEA, INDC(NDS)-0833, 2021). A site's number counts its element's sites in the structure's order.", "The gradients are those of the magnetic state, whose order, uneven filling of the orbitals or slight distortion can give a site a gradient or an asymmetry that the structure's symmetry forbids. Where it makes a site's atoms differ, the largest is given. An NQR line leaves out the hyperfine field of that order, which would split it.", "The remaining notes are on the crystal's structure and ground state.", "In our tests on oxides, the gap in r²SCAN with a U missed measured ones by 0.5 eV on average, and was about as often too wide as too narrow.", "r²SCAN+U can choose the wrong magnetic order, or give one to a crystal that really has none."], "caution": "Some of these results are doubtful; see the notes after them.", "structure": {"cell": {"a": 6.817, "b": 9.744, "c": 9.989, "beta": 93.94}, "sites": [["Sr", "2a", 0.002, 0, 0.2502], ["Sr", "2a", 0.1619, 0.8598, 0.551], ["Sr", "2a", 0.1642, 0.6413, 0.054], ["Sr", "2a", 0.3339, 0.988, 0.9127], ["Sr", "2a", 0.3369, 0.514, 0.4147], ["Sr", "2a", 0.4925, 0.6758, 0.786], ["Ca", "2a", 0.4946, 0.8207, 0.2912], ["Mn", "2a", 0.0738, 0.1683, 0.676], ["Mn", "2a", 0.078, 0.3346, 0.1726], ["Mn", "2a", 0.272, 0.3209, 0.9654], ["Mn", "2a", 0.2725, 0.1759, 0.4722], ["O", "2a", -0.0006, 0.0013, 0.7512], ["O", "2a", 0.0063, 0.1079, 0.4786], ["O", "2a", 0.0077, 0.3928, 0.9759], ["O", "2a", 0.1599, 0.7532, 0.795], ["O", "2a", 0.1694, 0.7483, 0.2952], ["O", "2a", 0.1758, 0.1713, 0.082], ["O", "2a", 0.1779, 0.3291, 0.585], ["O", "2a", 0.3416, 0.4087, 0.1638], ["O", "2a", 0.3408, 0.0967, 0.6698], ["O", "2a", 0.3525, 0.0229, 0.376], ["O", "2a", 0.3501, 0.4653, 0.8611], ["O", "2a", 0.4941, 0.7271, 0.0561], ["O", "2a", 0.4918, 0.769, 0.5452]], "relaxed_in": "r²SCAN+U (U = 1.7 eV on Mn)", "starting_structure": "a calculated one from the Materials Project"}, "values": {"sites": {"Sr1": {"Vzz_1e21_V_per_m2": -7.31, "asymmetry": 0.35, "isotope": "87Sr", "quadrupole_coupling_size_MHz": 53.9, "highest_NQR_line_MHz": 8.89}, "Sr2": {"Vzz_1e21_V_per_m2": -2.59, "asymmetry": 0.07, "isotope": "87Sr", "quadrupole_coupling_size_MHz": 19.1, "highest_NQR_line_MHz": 3.18}, "Sr3": {"Vzz_1e21_V_per_m2": -3.77, "asymmetry": 0.93, "isotope": "87Sr", "quadrupole_coupling_size_MHz": 27.8, "highest_NQR_line_MHz": 4.3}, "Sr4": {"Vzz_1e21_V_per_m2": -4.62, "asymmetry": 0.68, "isotope": "87Sr", "quadrupole_coupling_size_MHz": 34.1, "highest_NQR_line_MHz": 5.46}, "Sr5": {"Vzz_1e21_V_per_m2": -3.67, "asymmetry": 0.88, "isotope": "87Sr", "quadrupole_coupling_size_MHz": 27.1, "highest_NQR_line_MHz": 4.21}, "Sr6": {"Vzz_1e21_V_per_m2": -3.01, "asymmetry": 0.91, "isotope": "87Sr", "quadrupole_coupling_size_MHz": 22.2, "highest_NQR_line_MHz": 3.44}, "Ca": {"Vzz_1e21_V_per_m2": -1.69, "asymmetry": 0.49, "isotope": "43Ca", "quadrupole_coupling_size_MHz": 1.67, "highest_NQR_line_MHz": 0.348}, "Mn1": {"Vzz_1e21_V_per_m2": -2.93, "asymmetry": 0.37, "Vzz_axis": "towards a neighbouring O", "isotope": "55Mn", "quadrupole_coupling_size_MHz": 23.4, "highest_NQR_line_MHz": 6.83}, "Mn2": {"Vzz_1e21_V_per_m2": -3.62, "asymmetry": 0.32, "Vzz_axis": "towards a neighbouring O", "isotope": "55Mn", "quadrupole_coupling_size_MHz": 28.9, "highest_NQR_line_MHz": 8.51}, "Mn3": {"Vzz_1e21_V_per_m2": 5.06, "asymmetry": 0.6, "Vzz_axis": "at 81° to its shortest bond (to O)", "isotope": "55Mn", "quadrupole_coupling_size_MHz": 40.3, "highest_NQR_line_MHz": 11.4}, "Mn4": {"Vzz_1e21_V_per_m2": 4.2, "asymmetry": 0.91, "Vzz_axis": "at 89° to its shortest bond (to O)", "isotope": "55Mn", "quadrupole_coupling_size_MHz": 33.5, "highest_NQR_line_MHz": 9.0}, "O1": {"Vzz_1e21_V_per_m2": 8.16, "asymmetry": 0.83, "isotope": "17O", "quadrupole_coupling_size_MHz": 5.05, "highest_NQR_line_MHz": 1.37}, "O2": {"Vzz_1e21_V_per_m2": -4.4, "asymmetry": 0.88, "isotope": "17O", "quadrupole_coupling_size_MHz": 2.72, "highest_NQR_line_MHz": 0.733}, "O3": {"Vzz_1e21_V_per_m2": -4.34, "asymmetry": 0.89, "isotope": "17O", "quadrupole_coupling_size_MHz": 2.68, "highest_NQR_line_MHz": 0.723}, "O4": {"Vzz_1e21_V_per_m2": 4.12, "asymmetry": 0.49, "isotope": "17O", "quadrupole_coupling_size_MHz": 2.55, "highest_NQR_line_MHz": 0.733}, "O5": {"Vzz_1e21_V_per_m2": 4.77, "asymmetry": 0.43, "isotope": "17O", "quadrupole_coupling_size_MHz": 2.95, "highest_NQR_line_MHz": 0.856}, "O6": {"Vzz_1e21_V_per_m2": -6.16, "asymmetry": 0.44, "isotope": "17O", "quadrupole_coupling_size_MHz": 3.82, "highest_NQR_line_MHz": 1.1}, "O7": {"Vzz_1e21_V_per_m2": -5.83, "asymmetry": 0.45, "isotope": "17O", "quadrupole_coupling_size_MHz": 3.61, "highest_NQR_line_MHz": 1.04}, "O8": {"Vzz_1e21_V_per_m2": -4.5, "asymmetry": 0.57, "isotope": "17O", "quadrupole_coupling_size_MHz": 2.79, "highest_NQR_line_MHz": 0.791}, "O9": {"Vzz_1e21_V_per_m2": -4.19, "asymmetry": 0.78, "isotope": "17O", "quadrupole_coupling_size_MHz": 2.59, "highest_NQR_line_MHz": 0.711}, "O10": {"Vzz_1e21_V_per_m2": 5.48, "asymmetry": 0.61, "isotope": "17O", "quadrupole_coupling_size_MHz": 3.39, "highest_NQR_line_MHz": 0.957}, "O11": {"Vzz_1e21_V_per_m2": 4.65, "asymmetry": 0.7, "isotope": "17O", "quadrupole_coupling_size_MHz": 2.88, "highest_NQR_line_MHz": 0.8}, "O12": {"Vzz_1e21_V_per_m2": 3.96, "asymmetry": 0.7, "isotope": "17O", "quadrupole_coupling_size_MHz": 2.45, "highest_NQR_line_MHz": 0.681}, "O13": {"Vzz_1e21_V_per_m2": 4.05, "asymmetry": 0.88, "isotope": "17O", "quadrupole_coupling_size_MHz": 2.51, "highest_NQR_line_MHz": 0.677}}}, "ground_state": {"method": "r²SCAN+U", "program": "dft", "energy_above_hull_meV_per_atom": 24, "magnetic_order": "antiferromagnetic"}, "notes_on_the_results": {"notes": ["By Löwdin's projections, Mn2's d orbitals hold 5.13 electrons, and dxy + dx²−y² − (dxz + dyz)/2 − dz² is +0.13, with z along the axis of Vzz; Mn3's d orbitals hold 5.14 electrons, and dxy + dx²−y² − (dxz + dyz)/2 − dz² is −0.28, with z along the axis of Vzz; Mn4's d orbitals hold 5.14 electrons, and dxy + dx²−y² − (dxz + dyz)/2 − dz² is −0.28, with z along the axis of Vzz. These counts move charge from anions to cations, so they compare only between sites with like neighbours, and to about 0.03 electron. A positive imbalance makes Vzz more positive, but uneven p orbitals, which aren't counted, often outweigh it.", "Where the asymmetry is near 1, Vzz's sign and axis say little.", "The remaining notes are on the crystal's structure and ground state.", "The electrons with a U may settle in several states, and this is the lowest that a search found in this cell."]}, "run_times": {"this_property": ["r²SCAN+U single point with electric field gradients (48 atoms, 60 k-points, spin-polarised): 4.3 min on 16 vCPUs (AMD EPYC).", "r²SCAN+U single point (48 atoms, 60 k-points, spin-polarised): 4.4 min on 16 vCPUs (AMD EPYC).", "Together these used 2.3 vCPU-hours."]}}